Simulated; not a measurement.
{"material": "amorphous SiO₂/largely crystalline HfO₂ with an oxide layer of 50% Ba and 50% W", "family": "dipole layers between amorphous silica and largely crystalline hafnia", "design": {"dopant": "Ba", "codopant": "W", "share": 50}, "added_cations_1e14_per_cm2": {"Ba": 3.63, "W": 3.63}, "method": "Learned potentials made this structure. NEP89 quenched the two films, and PET-MAD relaxed them, and then, with every mass set to 25 u, melted the middle of the stack at 5000 K, held it at 3200 K for 4.5 ps, cooled it to 1400 K in 9 ps and then to 100 K, and relaxed it. r²SCAN at 500 eV (PAW, Γ point, dipole correction) then relaxed it for up to 12 steps, towards 0.12 eV/Å. Atoms tagged 0 stayed where the potentials put them, and those tagged 2 moved as one body. The undoped stacks' and crystalline oxides' values were calculated beforehand in the DFT code, with the same PAW files. A threshold shift is the vacuum step of a blank, which is the same stack with a layer of HfO₂, less this stack's.", "check_against_measurements": "This method missed its check: for six elements, differences between mean shifts were 0.32 V off, where 0.25 was allowed and predicting no change gives 0.44. That supports a large change's direction, and not its size. The other quantities are unchecked. No measured shift was compared for Ba. No measured shift was compared for W.", "limits": "There is no silicon channel, gate metal or fixed charge, and the layer was put at the interface by hand. The potentials have no explicit long-range electrostatics. PET-MAD's energies favour large dipoles more than r²SCAN's do, so it probably exaggerates differences between layers. The slab's free faces can set its gap. The melt's height is fixed by an assumed volume for each oxide, which the added thickness mostly repeats.", "note": "This is one small glass. Its step scatters from glass to glass by 0.6 to 1.2 V, depending on the layer, so only the mean of many is a prediction. A state's shares are as the DFT code divides it among the atoms, and another division would give other shares.", "zero_of_the_shifts": "The blank only adds HfO₂ to HfO₂, which should shift nothing, yet its vacuum step lies 0.26 ± 0.05 V from that of the stack with no layer, for an unknown cause. So the zero of these shifts is unsure by about that much, and those from the blank were mostly more negative than the measured ones.", "threshold_shift_of_all_cells_V": {"mean": -0.804, "standard_error": 0.086, "cells": 128, "mean_from_the_stack_with_no_layer": -0.54}, "r2SCAN": {"vacuum_step_hafnia_less_silica_eV": 0.654, "slab_gap_eV": 3.392, "highest_filled_state_shares": {"O": 0.95, "Si": 0.01, "Hf": 0.04, "W": 0.0, "Ba": 0.01}, "lowest_empty_state_shares": {"O": 0.4, "Si": 0.01, "Hf": 0.03, "W": 0.56, "Ba": 0.01}, "threshold_shift_V": -1.388, "largest_force_left_eV_per_angstrom": 1.562, "dopants": {"Ba": {"effective_coordination_number": 5.77, "oxygen_bond_angstrom": 2.717, "share_of_its_oxygens_on_Si": 0.48, "share_of_its_oxygens_on_Hf": 0.33}, "W": {"effective_coordination_number": 4.0, "oxygen_bond_angstrom": 1.806, "share_of_its_oxygens_on_Si": 0.18, "share_of_its_oxygens_on_Hf": 0.47}}, "Si_O_Si_bridges": 44, "oxygens_on_one_Si": 8, "O_O_bonds": 0}, "structure_from_the_learned_potentials": {"cell_angstrom": [10.5, 10.5, 30.0], "elements": "O O Si O O O O O O O Si O O O Si Si O O Si Si O O Si Si O O Si O Si Si O Si Si Si Si Si O Si Si O Si O Si O O O O O Si O O O O O O Si O O O O O O O Si O O Si O O O O O O Hf Hf Hf O O O Hf O O O O O Hf O O O Hf Hf Hf O O O Hf O O O O O Hf O O O O O O O Hf O O O O Hf O Hf O O Hf Hf O O O Hf O O O O O Hf O Hf Hf Hf Hf O Hf O O O Hf O Hf W Ba W O O O O O O O O O O O O Ba O W O Ba W O O Ba", "tags": "101000101101001011110110100000111000111111111010111100001000001000010111221122212111221111121222212112122121221211111212211122222221111211122221111111111111111111111111", "positions_angstrom": [[8.701, 8.828, 9.962], [10.096, 2.97, 5.995], [2.196, 10.494, 10.982], [10.276, 7.886, 8.118], [8.275, 9.634, 7.475], [0.673, 5.413, 7.236], [6.542, 5.19, 13.616], [6.567, 9.819, 5.33], [0.949, 6.132, 9.642], [1.405, 0.987, 11.976], [7.968, 6.648, 6.344], [5.892, 7.959, 14.224], [10.433, 0.871, 7.539], [6.603, 4.826, 8.336], [6.146, 8.57, 12.811], [10.237, 1.318, 5.985], [2.958, 8.336, 15.828], [7.474, 3.919, 17.508], [6.436, 1.042, 11.926], [1.152, 6.496, 11.212], [8.426, 7.992, 5.488], [6.738, 0.698, 10.422], [2.15, 4.554, 13.39], [3.906, 7.888, 7.894], [2.718, 6.883, 11.282], [9.047, 0.356, 5.36], [1.273, 0.52, 8.37], [5.052, 3.951, 6.514], [8.095, 9.594, 5.862], [8.754, 8.41, 8.426], [3.749, 4.41, 12.949], [3.749, 8.09, 11.01], [3.213, 2.171, 9.653], [2.573, 0.771, 5.83], [4.541, 2.48, 6.965], [5.128, 10.182, 5.995], [2.84, 9.256, 11.726], [8.912, 0.364, 13.455], [9.079, 8.524, 11.524], [7.701, 8.044, 12.275], [4.542, 3.656, 11.729], [5.164, 7.873, 11.682], [1.24, 1.456, 13.546], [3.205, 3.272, 10.798], [9.015, 6.549, 14.096], [2.347, 10.496, 7.266], [2.078, 5.448, 14.686], [4.578, 6.407, 7.745], [6.864, 4.697, 10.046], [7.815, 1.36, 12.823], [5.378, 4.656, 10.769], [7.616, 3.33, 10.277], [7.896, 7.128, 7.913], [5.435, 1.147, 6.677], [3.135, 2.264, 6.169], [9.962, 4.317, 6.957], [9.51, 9.89, 12.27], [4.354, 2.448, 8.572], [2.32, 7.533, 7.655], [6.473, 6.124, 5.987], [8.878, 5.3, 6.234], [1.109, 0.936, 5.15], [3.983, 8.401, 9.424], [0.96, 6.769, 8.13], [9.624, 3.639, 8.404], [4.681, 8.892, 6.88], [5.628, 5.337, 7.137], [1.75, 2.011, 8.932], [3.78, 10.468, 5.071], [10.387, 7.494, 11.598], [3.469, 0.723, 10.3], [1.173, 10.118, 9.713], [5.768, 5.714, 22.918], [7.022, 2.212, 24.5], [8.584, 4.027, 19.464], [6.028, 2.13, 20.84], [8.491, 5.716, 23.105], [5.768, 2.212, 22.918], [5.73, 0.463, 24.875], [3.371, 7.49, 19.737], [5.729, 7.469, 24.874], [9.917, 9.239, 19.337], [2.39, 2.299, 19.274], [7.146, 7.518, 21.064], [0.476, 3.964, 24.866], [9.607, 7.464, 23.393], [9.946, 5.707, 19.088], [9.841, 7.417, 21.192], [4.598, 3.883, 21.121], [3.339, 0.386, 19.476], [8.68, 0.445, 19.583], [7.024, 9.211, 24.5], [7.202, 0.482, 21.071], [3.243, 2.215, 23.114], [5.771, 9.209, 22.916], [9.605, 3.964, 23.392], [0.476, 0.464, 24.867], [7.424, 9.243, 19.274], [8.492, 9.213, 23.106], [4.963, 1.838, 19.089], [4.632, 9.164, 19.345], [4.355, 7.467, 23.404], [7.482, 5.815, 19.312], [8.172, 7.462, 24.923], [2.917, 3.964, 24.926], [4.626, 7.494, 21.329], [5.729, 3.966, 24.875], [7.132, 3.922, 20.913], [8.17, 3.964, 24.918], [1.767, 9.213, 24.5], [9.892, 2.264, 19.316], [0.475, 7.464, 24.867], [1.884, 7.421, 21.107], [9.905, 0.474, 21.256], [6.074, 5.759, 20.791], [8.602, 7.93, 17.17], [0.828, 2.267, 20.737], [0.518, 5.708, 22.91], [4.69, 5.888, 19.352], [1.769, 5.712, 24.498], [7.024, 5.714, 24.499], [2.206, 5.789, 19.11], [4.602, 0.495, 21.24], [4.6, 3.889, 17.614], [9.606, 0.465, 23.394], [3.24, 9.217, 23.114], [2.916, 0.465, 24.929], [3.241, 5.716, 23.112], [0.515, 2.212, 22.912], [8.172, 0.463, 24.921], [4.356, 0.465, 23.405], [1.89, 0.468, 20.924], [8.581, 7.534, 19.538], [0.778, 9.211, 20.785], [6.03, 9.242, 20.793], [4.357, 3.967, 23.403], [9.839, 4.049, 21.199], [3.383, 4.116, 19.474], [8.958, 4.188, 12.829], [0.517, 9.209, 22.912], [8.488, 2.213, 23.106], [1.769, 2.214, 24.498], [2.915, 7.464, 24.927], [0.714, 5.718, 20.709], [6.066, 2.783, 17.679], [7.596, 1.76, 8.476], [8.047, 5.666, 12.882], [0.574, 9.51, 16.365], [10.193, 1.246, 13.938], [5.355, 2.311, 12.152], [5.917, 10.175, 12.692], [3.0, 0.309, 17.336], [7.724, 5.825, 10.904], [7.352, 2.135, 19.15], [1.587, 3.018, 13.573], [1.878, 4.051, 20.958], [1.156, 5.157, 12.153], [2.193, 0.526, 14.483], [8.403, 9.933, 14.7], [0.224, 6.612, 16.125], [2.165, 9.113, 19.239], [2.226, 9.917, 16.018], [6.043, 1.821, 16.273], [10.138, 3.273, 10.805], [7.955, 9.487, 16.484], [6.263, 9.431, 16.637], [8.567, 0.348, 17.435], [4.757, 6.148, 15.357]]}, "structure_after_r2SCAN": {"cell_angstrom": [10.5, 10.5, 30.0], "elements": "O O Si O O O O O O O Si O O O Si Si O O Si Si O O Si Si O O Si O Si Si O Si Si Si Si Si O Si Si O Si O Si O O O O O Si O O O O O O Si O O O O O O O Si O O Si O O O O O O Hf Hf Hf O O O Hf O O O O O Hf O O O Hf Hf Hf O O O Hf O O O O O Hf O O O O O O O Hf O O O O Hf O Hf O O Hf Hf O O O Hf O O O O O Hf O Hf Hf Hf Hf O Hf O O O Hf O Hf W Ba W O O O O O O O O O O O O Ba O W O Ba W O O Ba", "tags": "101000101101001011110110100000111000111111111010111100001000001000010111221122212111221111121222212112122121221211111212211122222221111211122221111111111111111111111111", "positions_angstrom": [[8.733, 8.888, 9.932], [10.096, 2.97, 5.995], [2.173, 10.544, 10.976], [10.276, 7.886, 8.118], [8.275, 9.634, 7.475], [0.673, 5.413, 7.236], [6.336, 5.668, 13.616], [6.567, 9.819, 5.33], [0.98, 6.132, 9.63], [1.389, 1.106, 11.894], [7.968, 6.648, 6.344], [6.162, 8.511, 14.236], [10.433, 0.871, 7.539], [6.603, 4.826, 8.336], [6.229, 8.805, 12.677], [10.237, 1.318, 5.985], [2.512, 8.574, 16.335], [6.531, 4.645, 16.679], [6.396, 1.18, 11.475], [1.17, 6.489, 11.196], [8.426, 7.992, 5.488], [6.418, 0.745, 9.95], [2.126, 4.6, 13.405], [3.906, 7.888, 7.894], [2.728, 6.892, 11.299], [9.047, 0.356, 5.36], [1.273, 0.52, 8.37], [5.052, 3.951, 6.514], [8.095, 9.594, 5.862], [8.754, 8.41, 8.426], [3.693, 4.421, 12.907], [3.742, 8.12, 11.047], [3.187, 2.202, 9.628], [2.573, 0.771, 5.83], [4.541, 2.48, 6.965], [5.128, 10.182, 5.995], [2.797, 9.288, 11.703], [8.82, 0.532, 13.136], [9.137, 8.559, 11.479], [7.682, 8.139, 12.112], [4.468, 3.749, 11.65], [5.1, 7.932, 11.857], [1.139, 1.51, 13.474], [3.152, 3.368, 10.701], [9.01, 6.683, 13.832], [2.347, 10.496, 7.266], [1.965, 5.628, 14.586], [4.578, 6.407, 7.745], [6.806, 4.72, 10.02], [7.949, 1.454, 12.07], [5.326, 4.779, 10.727], [7.533, 3.344, 10.252], [7.896, 7.128, 7.913], [5.435, 1.147, 6.677], [3.135, 2.264, 6.169], [9.962, 4.317, 6.957], [9.614, 9.893, 12.227], [4.354, 2.448, 8.572], [2.32, 7.533, 7.655], [6.473, 6.124, 5.987], [8.878, 5.3, 6.234], [1.109, 0.936, 5.15], [4.025, 8.367, 9.448], [0.96, 6.769, 8.13], [9.624, 3.639, 8.404], [4.681, 8.892, 6.88], [5.628, 5.337, 7.137], [1.74, 2.02, 8.888], [3.78, 10.468, 5.071], [10.41, 7.508, 11.531], [3.447, 0.763, 10.293], [1.166, 10.123, 9.707], [4.947, 6.444, 22.134], [6.202, 2.942, 23.716], [7.77, 4.719, 18.713], [5.282, 2.832, 20.097], [7.67, 6.446, 22.321], [4.947, 2.943, 22.134], [4.91, 1.193, 24.091], [2.603, 8.234, 18.804], [4.908, 8.199, 24.09], [9.108, 9.915, 18.564], [1.582, 3.047, 18.578], [6.324, 8.194, 20.326], [-0.345, 4.695, 24.082], [8.786, 8.194, 22.609], [9.139, 6.372, 18.342], [9.058, 8.13, 20.433], [3.8, 4.668, 20.334], [2.581, 1.182, 18.792], [7.875, 1.129, 18.727], [6.204, 9.941, 23.716], [6.429, 1.204, 20.281], [2.422, 2.945, 22.33], [4.95, 9.939, 22.132], [8.784, 4.694, 22.608], [-0.344, 1.194, 24.083], [6.612, 9.928, 18.586], [7.672, 9.943, 22.322], [4.199, 2.525, 18.388], [3.809, 9.931, 18.643], [3.534, 8.197, 22.62], [6.637, 6.5, 18.535], [7.351, 8.192, 24.139], [2.096, 4.694, 24.142], [3.792, 8.165, 20.495], [4.908, 4.697, 24.091], [6.333, 4.625, 20.146], [7.349, 4.694, 24.134], [0.946, 9.943, 23.716], [9.098, 2.988, 18.506], [-0.346, 8.194, 24.083], [1.098, 8.206, 20.174], [9.099, 1.202, 20.437], [5.225, 6.472, 20.012], [7.625, 8.368, 16.672], [-0.006, 2.986, 19.973], [-0.302, 6.438, 22.126], [3.905, 6.632, 18.461], [0.948, 6.442, 23.714], [6.203, 6.444, 23.715], [1.372, 6.467, 18.307], [3.829, 1.242, 20.515], [3.745, 4.486, 16.892], [8.785, 1.195, 22.61], [2.419, 9.947, 22.33], [2.095, 1.195, 24.145], [2.42, 6.446, 22.328], [-0.306, 2.942, 22.128], [7.351, 1.193, 24.137], [3.536, 1.195, 22.621], [1.078, 1.157, 20.167], [7.749, 8.219, 18.804], [-0.04, 9.943, 19.992], [5.228, 9.947, 20.058], [3.536, 4.697, 22.619], [9.019, 4.753, 20.417], [2.554, 4.835, 18.729], [8.573, 4.189, 12.879], [-0.304, 9.94, 22.128], [7.668, 2.944, 22.322], [0.948, 2.944, 23.714], [2.094, 8.194, 24.143], [-0.079, 6.451, 19.956], [5.226, 3.404, 16.906], [7.647, 1.902, 8.305], [7.872, 5.783, 12.804], [-0.018, 9.717, 16.024], [10.04, 1.458, 13.679], [5.355, 2.406, 11.909], [5.938, 10.351, 12.337], [2.331, 1.213, 16.746], [7.689, 5.862, 10.827], [6.579, 2.844, 18.326], [1.574, 3.047, 13.628], [1.063, 4.794, 20.222], [1.121, 5.147, 12.12], [1.852, 0.342, 14.341], [7.933, 10.324, 14.25], [-0.023, 6.895, 15.944], [1.333, 9.905, 18.245], [1.651, 10.134, 16.103], [5.194, 2.434, 15.509], [10.015, 3.342, 10.9], [6.972, 9.845, 15.832], [5.299, 10.071, 16.17], [7.729, 0.784, 16.637], [4.706, 6.706, 15.605]]}, "run_times": ["melt and quench of 2 cells with the learned potential PET-MAD, 64 runs (168 atoms): 2,217 to 6,016 s each on 4 vCPUs (AMD EPYC, Intel Xeon).", "r²SCAN relaxation, 128 runs (168 atoms): 144 to 1,282 s each on 16 vCPUs (AMD EPYC, Intel Xeon).", "HSE06 single point, 4 runs (168 atoms): 447 to 1,241 s each on 16 vCPUs (AMD EPYC, Intel Xeon)."]}